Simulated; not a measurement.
{"formula": "MnB4", "space_group": "Immm", "property": "phonon spectrum", "method": {"name": "harmonic phonons by finite displacements in r²SCAN", "program": "Our DFT code for the forces and phonopy 4.13 for the interpolation, with our own scripts for the force constants and sums", "known_error": "In our tests of r²SCAN, 11 of 136 crystals with a measured structure had an imaginary mode, and in 7 crystals whose lowest mode was at 20i to 73i cm⁻¹, VASP's lay within 9 cm⁻¹ of it."}, "notes": ["The force constants are from frozen waves at 12 distinct wavevectors, on a superlattice that is at least 10 Å across.", "The electrons are smeared by 0.15 eV, which weakens any anomaly that comes from the Fermi surface.", "The zone's boundary is listed only where a wave doubles the cell.", "The k-points can move a metal's low modes far: in our tests a denser mesh raised one by half in one metal, and made a large imaginary one real in another.", "The spectrum is that of this magnetic state, and weak moments that the real metal lacks could hide an instability.", "The dispersion's lines are in the reciprocal axes of the conventional cell, and run from Γ up to the wave that doubles the primitive cell. A point with * is interpolated, which is least sure for the lowest branches, and can make a real mode imaginary.", "A negative frequency is an imaginary one.", "Wavevectors q are in the reciprocal axes of the conventional cell.", "The remaining notes are on the crystal's structure and ground state.", "A real form can lie above another if it is made at high pressure or temperature. DFT can also misrank two forms, as r²SCAN puts rutile above anatase, and hcp Co above bcc.", "r²SCAN can give a metal moments that are too large, or that the real one lacks, and can choose the wrong order."], "caution": "Some of these results are doubtful; see the notes after them.", "values": {"has_imaginary_modes": true, "most_imaginary_frequency_cm-1": -176, "most_imaginary_at": "q = (0, 0, 1)", "highest_frequency_cm-1": 994, "optical_frequencies_at_gamma_cm-1": [416, 445, 468, 473, 486, 681, 691, 711, 734, 755, 908, 991], "frequencies_at_zone_boundary_cm-1": {"q = (0, 0, 1)": [-176, 312, 350, 403, 417, 428, 520, 532, 561, 686, 704, 749, 750, 929, 957], "q = (1/2, 1/2, 0)": [247, 322, 333, 344, 433, 500, 631, 643, 665, 683, 698, 718, 718, 926, 980], "q = (0, 1/2, 1/2)": [255, 283, 339, 423, 430, 437, 456, 537, 626, 678, 698, 704, 727, 926, 974], "q = (1/2, 0, 1/2)": [283, 284, 332, 422, 433, 434, 602, 648, 650, 670, 716, 717, 748, 908, 967]}, "dispersion_cm-1": {"(ζ, 0, 0)": {"ζ = 0": [0, 0, 0, 416, 445, 468, 473, 486, 681, 691, 711, 734, 755, 908, 991], "ζ = 1/4*": [197, 201, 244, 423, 442, 477, 525, 562, 679, 696, 707, 722, 743, 910, 984], "ζ = 1/2": [306, 322, 331, 342, 418, 481, 625, 645, 664, 668, 675, 717, 723, 921, 982], "ζ = 3/4*": [85, 299, 351, 389, 462, 471, 548, 576, 578, 690, 692, 741, 742, 929, 972], "ζ = 1": [-176, 312, 350, 403, 417, 428, 520, 532, 561, 686, 704, 749, 750, 929, 957]}, "(0, ζ, 0)": {"ζ = 0": [0, 0, 0, 416, 445, 468, 473, 486, 681, 691, 711, 734, 755, 908, 991], "ζ = 1/4*": [112, 127, 193, 425, 442, 463, 464, 515, 645, 693, 704, 741, 748, 914, 983], "ζ = 1/2": [164, 232, 316, 371, 426, 449, 521, 529, 598, 698, 713, 713, 753, 925, 968], "ζ = 3/4*": [-88, 297, 355, 385, 412, 434, 522, 531, 573, 692, 702, 740, 751, 930, 958], "ζ = 1": [-176, 312, 350, 403, 417, 428, 520, 532, 561, 686, 704, 749, 750, 929, 957]}, "(0, 0, ζ)": {"ζ = 0": [0, 0, 0, 416, 445, 468, 473, 486, 681, 691, 711, 734, 755, 908, 991], "ζ = 1/4*": [96, 115, 226, 383, 444, 464, 494, 502, 660, 704, 710, 710, 747, 900, 993], "ζ = 1/2": [165, 214, 324, 378, 440, 450, 517, 522, 644, 653, 691, 728, 733, 900, 991], "ζ = 3/4*": [-49, 285, 330, 413, 428, 433, 524, 525, 584, 686, 700, 711, 754, 918, 973], "ζ = 1": [-176, 312, 350, 403, 417, 428, 520, 532, 561, 686, 704, 749, 750, 929, 957]}}, "density_of_states": {"bin_width_cm-1": 50, "percent_of_modes": [0, 0, 1, 2, 3, 7, 6, 4, 10, 7, 5, 5, 8, 12, 14, 3, 0, 0, 7, 7], "percent_imaginary": 0.2}, "mean_frequency_cm-1": null, "zero_point_energy_meV_per_atom": null, "vibrational_entropy_J_per_K_mol_atoms": null, "isochoric_heat_capacity_J_per_K_mol_atoms": null}, "structure": {"cell": {"a": 2.947, "b": 4.62, "c": 5.348}, "sites": [["Mn", "2a", 0, 0, 0], ["B", "8l", 0, 0.2029, 0.3408]], "relaxed_in": "r²SCAN", "starting_structure": "a calculated one from the Materials Project"}, "ground_state": {"method": "r²SCAN", "program": "our DFT code", "energy_above_hull_meV_per_atom": 12, "magnetic_order": "antiferromagnetic"}, "notes_on_the_results": {"notes": ["The imaginary modes weren't calculated again with more k-points, although too few can make one where the bands are steep.", "There are imaginary modes at 1 of the 12 wavevectors that were calculated. The lowest calculated mode is 176i cm⁻¹ at the zone-boundary point q = (0, 0, 1). It has 100% of its kinetic energy on B. B moves furthest. So in r²SCAN the crystal would distort at 0 K, but that functional can invent such a mode in a magnetic metal. In our test it gave a stable ferromagnet (hcp Co) a mode of about 250i cm⁻¹ in two codes, where PBEsol has a real one at 266 cm⁻¹.", "The sums over the modes don't count as values, since they need every mode to be real. With every imaginary mode, which is 0.2% of all, taken as a real one of the same size, the sums over the zone give a mean frequency of 574 cm⁻¹, a zero-point energy of 106.7 meV per atom, and at 298 K an entropy of 8.8 and a heat capacity of 13.9 J/(K·mol of atoms). The lowest gap in the spectrum runs from 787 to 898 cm⁻¹.", "The forces are those of its calculated antiferromagnetic order at 0 K.", "The remaining notes are on the crystal's structure and ground state.", "The crystal lies 12 meV per atom above another structure of this formula, one from the Materials Project in space group Pnnm."]}, "run_times": {"this_property": ["Our DFT code, r²SCAN single point, 52 runs (spin-polarised): from 11 s (10 atoms, 1,440 k-points) to 97 s (40 atoms, 360 k-points) on 16 vCPUs, summing to 46 min.", "phonopy, phonon spectrum and thermal properties from given force constants (5 atoms): 2 s on 4 vCPUs (AMD EPYC).", "phonopy, phonon density of states from given force constants (5 atoms): 2 s on 4 vCPUs (AMD EPYC).", "phonopy, phonon dispersion from given force constants (5 atoms): 2 s on 4 vCPUs (AMD EPYC).", "Together these used 12 vCPU-hours."]}}